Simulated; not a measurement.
{"formula": "NaCa3RuO6", "space_group": "R-3c", "property": "electric field gradients and quadrupole couplings", "method": {"name": "r²SCAN", "program": "dft", "known_error": "In our tests on 74 crystals, none a known magnet or with a U, 83 quadrupole couplings lay typically 10% from the measured ones, but small ones can be far off, and in four salts with nearly degenerate d orbitals Fe's Mössbauer splittings were mostly 1.6 to 3 times too large."}, "notes": ["The gradients are for atoms at rest. Vzz is the tensor's principal value of largest size. A coupling is the size of eQVzz/h, for the isotope's tabulated quadrupole moment Q (Stone, IAEA, INDC(NDS)-0833, 2021).", "The gradients are those of the magnetic state, whose order, uneven filling of the orbitals or slight distortion can give a site a gradient or an asymmetry that the structure's symmetry forbids. Where it makes a site's atoms differ, the largest is given. An NQR line leaves out the hyperfine field of that order, which would split it.", "The remaining notes are on the crystal's structure and ground state.", "r²SCAN can choose the wrong magnetic order, or give one to a crystal that really has none."], "caution": "The crystal's structure or ground state is in some doubt; see the notes after the results.", "values": {"sites": {"Na": {"Vzz_1e21_V_per_m2": -1.43, "asymmetry": 0.0, "Vzz_axis": "along c", "isotope": "23Na", "quadrupole_coupling_size_MHz": 3.6, "highest_NQR_line_MHz": 1.8}, "Ca": {"Vzz_1e21_V_per_m2": -2.36, "asymmetry": 0.42, "isotope": "43Ca", "quadrupole_coupling_size_MHz": 2.33, "highest_NQR_line_MHz": 0.49}, "Ru": {"Vzz_1e21_V_per_m2": 0.84, "asymmetry": 0.0, "isotope": "101Ru", "quadrupole_coupling_size_MHz": 9.29, "highest_NQR_line_MHz": 2.79}, "O": {"Vzz_1e21_V_per_m2": 5.86, "asymmetry": 0.13, "isotope": "17O", "quadrupole_coupling_size_MHz": 3.62, "highest_NQR_line_MHz": 1.08}}}, "structure": {"cell": {"a": 9.209, "c": 11.133}, "sites": [["Na", "6a", 0, 0, 0.25], ["Ca", "18e", 0.3557, 0, 0.25], ["Ru", "6b", 0, 0, 0], ["O", "36f", 0.0309, 0.1886, 0.3999]], "relaxed_in": "r²SCAN", "starting_structure": "a calculated one from the Materials Project"}, "ground_state": {"method": "r²SCAN", "program": "dft", "energy_above_hull_meV_per_atom": 0, "magnetic_order": "antiferromagnetic"}, "notes_on_the_results": {"notes": ["The remaining notes are on the crystal's structure and ground state.", "Without a U, the gap in r²SCAN of a compound with moments on an open d shell can be several times too narrow.", "The ground state leaves out spin–orbit coupling, which is strong on Ru, and can change or remove the moments, and with them the order and any gap."]}, "run_times": {"this_property": ["r²SCAN single point with electric field gradients (22 atoms, 128 k-points, spin-polarised): 16 s on 16 vCPUs (AMD EPYC)."]}}